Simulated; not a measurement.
{"formula": "Ca2ZnGe2O7", "space_group": "P-42_1m", "property": "electronic permittivity and Born charges", "method": {"name": "HSE06 perturbation theory, with the ions held, on the structure from r²SCAN", "program": "dft", "known_error": "In our tests of HSE06 on 19 crystals without moments, the electronic permittivity was typically 2% from the measured one, and at worst 35% too low."}, "notes": ["Those differ slightly, which adds to the error of any difference between the runs, and can by itself fail a check.", "The indices and the reflectance, at normal incidence, hold well below the gap and above the vibrations, and the polarisability is by Clausius and Mossotti's relation. A single permittivity is a mean over directions, and the single index and the reflectance follow from the mean electronic permittivity. The principal indices are listed lowest first, and the birefringence is their spread.", "Tensors have x along a and y in the plane of a and b, and a Born tensor is that of the atom at its site's listed position, with a row for each direction of the field. An element's sites are numbered in the structure's order.", "The remaining notes are on the crystal's structure and ground state.", "The gap in r²SCAN is typically 20 to 30% too narrow, by our tests."], "caution": "Some of these results are doubtful; see the notes after them.", "values": {"electronic_permittivity": 2.98, "refractive_index": 1.73, "principal_refractive_indices": [1.724, 1.724, 1.734], "birefringence": 0.01, "reflectance_below_the_gap": 0.071, "electronic_polarisability_Å3_per_formula_unit": 15.5, "electronic_permittivity_tensor": [[2.97, 0, 0], [0, 2.97, 0], [0, 0, 3.01]], "born_charges_e": [{"site": "Ca", "mean": 2.46, "tensor": [[2.39, 0.25, -0.16], [0.25, 2.39, -0.16], [-0.03, -0.03, 2.59]]}, {"site": "Zn", "mean": 2.0, "tensor": [[2.23, -0.05, 0], [0.05, 2.23, 0], [0, 0, 1.56]]}, {"site": "Ge", "mean": 2.92, "tensor": [[2.98, 0.04, 0.03], [0.04, 2.98, 0.03], [-0.01, -0.01, 2.79]]}, {"site": "O1", "mean": -1.99, "tensor": [[-2.16, 0.75, 0], [0.75, -2.16, 0], [0, 0, -1.66]]}, {"site": "O2", "mean": -1.74, "tensor": [[-1.55, -0.08, -0.01], [-0.08, -1.55, -0.01], [0, 0, -2.11]]}, {"site": "O3", "mean": -1.82, "tensor": [[-1.7, -0.2, 0.13], [-0.27, -2.14, -0.05], [0.13, 0.05, -1.61]]}]}, "structure": {"cell": {"a": 7.959, "c": 5.155}, "sites": [["Ca", "4e", 0.1661, 0.6661, 0.4917], ["Zn", "2a", 0, 0, 0], ["Ge", "4e", 0.3549, 0.8549, 0.0568], ["O", "2c", 0, 0.5, 0.7985], ["O", "4e", 0.3604, 0.8604, 0.7234], ["O", "8f", 0.0864, 0.1732, 0.7747]], "relaxed_in": "r²SCAN", "starting_structure": "a measured one from the Crystallography Open Database"}, "ground_state": {"method": "r²SCAN", "program": "dft", "energy_above_hull_meV_per_atom": 29, "magnetic_order": "none"}, "notes_on_the_results": {"notes": ["The field's k-mesh was a little too coarse. So HSE06's response is corrected by two thirds of the change that r²SCAN shows from that mesh to a converged one, since HSE06's electronic permittivity changed by about that share in our tests. Uncorrected, the mean electronic permittivity is 2.97.", "The structure's stability wasn't tested in HSE06. In r²SCAN a vibration at Γ is imaginary, at 71i cm⁻¹."]}, "run_times": {"this_property": ["HSE06 single point (24 atoms, 8 k-points): 18 s on 16 vCPUs (AMD EPYC).", "HSE06 DFPT permittivity and Born charges with their ground state (24 atoms, 8 k-points): 5.9 min on 16 vCPUs (AMD EPYC).", "r²SCAN DFPT permittivity and Born charges with their ground state (24 atoms, 8 k-points): 88 s on 4 vCPUs (AMD EPYC).", "r²SCAN DFPT permittivity and Born charges with their ground state (24 atoms, 24 k-points, further k-points of its own for the field's response): 24 s on 16 vCPUs (AMD EPYC).", "Together these used 1.9 vCPU-hours."]}}